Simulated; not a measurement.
{"formula": "CaAlSiO4(OH)", "space_group": "P2_12_12_1", "property": "spin–orbit splittings at the band edges", "method": {"name": "r²SCAN with spin–orbit coupling", "program": "dft", "known_error": "In our tests on 11 semiconductors with no atom heavier than tellurium, r²SCAN's split-off energies were typically 5% under the measured ones (in Carrier and Wei, arXiv:cond-mat/0403409), while its gaps are usually too narrow, and its spin splittings have had only one test against measurement (Sakano et al., arXiv:1205.3005)."}, "notes": ["The bands, and so the gap, were made self-consistent with spin–orbit coupling, with no atom moved.", "Coordinates of k are in the reciprocal axes of the conventional cell.", "The remaining notes are on the crystal's structure and ground state.", "The gap in r²SCAN is typically 20 to 30% too narrow, by our tests."], "structure": {"cell": {"a": 5.68, "b": 7.048, "c": 8.529}, "sites": [["Ca", "4a", 0.0297, 0.1376, 0.3361], ["Al", "4a", 0.243, 0.2612, 0.9951], ["H", "4a", 0.0189, 0.9777, 0.0081], ["Si", "4a", 0.0124, 0.6192, 0.8099], ["O", "4a", 0.0046, 0.1039, 0.0652], ["O", "4a", 0.0101, 0.9286, 0.5715], ["O", "4a", 0.0726, 0.7878, 0.9316], ["O", "4a", 0.2322, 0.1475, 0.79], ["O", "4a", 0.2417, 0.6122, 0.6924]], "relaxed_in": "r²SCAN", "starting_structure": "a measured one from the Crystallography Open Database"}, "values": {"r²SCAN_gap_without_the_coupling_eV": 6.31, "r²SCAN_gap_with_the_coupling_eV": 6.31, "valence_top_at": "near k = (0.21, 0, 0)", "conduction_bottom_at": "Γ", "valence_spin_splitting_meV": 2, "conduction_spin_splitting_meV": 0, "conduction_spin_splitting_coefficient_α_eV_Å": "under 0.05"}, "ground_state": {"method": "r²SCAN", "program": "dft", "energy_above_hull_meV_per_atom": 0, "magnetic_order": "none"}, "notes_on_the_results": {"notes": ["Without the coupling, neither edge is a threefold level that lies clear of the other bands, so no split-off energy is given.", "Spins at the valence edge: the band's two branches lie 1.9 meV apart. The edge is a valley away from the k-points at which time reversal makes them meet, so it has no linear coefficient.", "Spins at the conduction edge: the band's two branches lie within 1 meV of each other. Near Γ they have no splitting that is linear in k, or one with a coefficient under 0.05 eV Å."]}, "run_times": {"this_property": ["r²SCAN+SOC single point with band energies (36 atoms, 24 k-points, with a search for the band edges over many further k-points): 2.5 min on 16 vCPUs (AMD EPYC)."]}}